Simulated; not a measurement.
{"formula": "InTaOI4", "space_group": "C2", "property": "relaxed structure and formation energy", "method": {"name": "r²SCAN+rVV10", "program": "our DFT code", "known_error": "On layered crystals in our tests, it missed measured formation enthalpies by 0.08 eV per atom and volumes by 1.9% on average. Its competing phases and elements may have used any of our builds. Put on one zero, their energies agreed within 0.13 meV per atom in nine of ten, but about one magnetic run in fifty ended in another state."}, "notes": ["A learned potential took the relaxation's first steps, and DFT finished it. No distortion of lower symmetry was looked for, except any that an order of spins or orbitals brings, so the crystal may be unstable against one.", "The values with spin–orbit coupling rest on a further run, with no atom moved. All the others leave it out. In our tests on six compounds, our DFT code and VASP differed by 0.01 eV per atom on average in the coupling's effect on the formation energy.", "The hull is built from a list of measured and predicted phases of these elements, in the same method. Most of those were relaxed by a learned potential and then loosely by DFT, which in a few left the potential's cell as it was.", "In our tests the cohesive energies of 22 transition metals missed by 0.4 eV per atom on average, and a compound carries its elements' errors in proportion.", "A label such as I1 counts that element's sites, in the structure's order.", "Our list of phases has no other structure of this formula, so none was compared."], "caution": "Some of these results are doubtful; see the notes after them.", "structure": {"cell": {"a": 14.448, "b": 3.902, "c": 8.164, "beta": 106.78}, "sites": [["In", "2a", 0, 0, 0], ["Ta", "2b", 0, 0.5152, 0.5], ["O", "2b", 0, -0.0025, 0.5], ["I", "4c", 0.14, 0.4936, 0.3292], ["I", "4c", 0.143, 0.4938, 0.8118]], "relaxed_in": "r²SCAN+rVV10", "before_relaxation": {"source": "a calculated one from the Alexandria database", "space_group": "C2", "cell": {"a": 15.814, "b": 3.942, "c": 8.333, "beta": 105.51}, "sites": [["In", "2a", 0, 0, 0], ["Ta", "2b", 0, 0.4866, 0.5], ["O", "2b", 0, 0.0034, 0.5], ["I", "4c", 0.129, 0.5065, 0.3276], ["I", "4c", 0.1298, 0.5064, 0.8028]]}}, "values": {"formation_energy_eV_per_atom": -1.051, "energy_above_hull_meV_per_atom": 44, "cohesive_energy_eV_per_atom": 3.86, "band_gap_eV": 0.32, "gap_is_direct": false, "least_direct_gap_eV": 0.65, "density_g_per_cm3": 6.18, "volume_Å3_per_atom": 31.48, "magnetic_order": "none", "formation_energy_with_spin_orbit_eV_per_atom": -1.039, "band_gap_with_spin_orbit_eV": 0.23, "least_direct_gap_with_spin_orbit_eV": 0.52, "dimensions_of_bonding": 2, "is_polar": true, "nearest_neighbours_Å": {"Ta–O": 1.88, "Ta–I": 2.77, "In–I": 3.45}, "neighbours": {"In": "8 I at 3.45 to 3.52 Å [InI₈ cube]", "Ta": "2 O at 1.88 and 2.02 Å (180° apart) and 4 I (2 at 2.77 and 2 at 2.78 Å) [TaO₂I₄ octahedron]", "O": "2 Ta at 1.88 and 2.02 Å (180° apart)", "I1": "1 Ta at 2.77 Å and 2 In at 3.45 and 3.48 Å", "I2": "1 Ta at 2.78 Å and 2 In at 3.49 and 3.52 Å"}, "shortest_distances_of_other_pairs_Å": {"In–In": 3.9, "Ta–Ta": 3.9}, "lowest_mixture_of_other_formulas": [{"formula": "InI3", "space_group": "C2/m", "share_of_atoms": 0.419, "formation_energy_eV_per_atom": -0.614, "structure_is_by_analogy": true}, {"formula": "Ta3I7", "space_group": "Cmce", "share_of_atoms": 0.286, "formation_energy_eV_per_atom": -0.549, "structure_is_from": "the Materials Project"}, {"formula": "Ta2O5", "space_group": "C2/c", "share_of_atoms": 0.2, "formation_energy_eV_per_atom": -3.132, "structure_is_by_analogy": true}, {"formula": "In2I3", "space_group": "P2_12_12_1", "share_of_atoms": 0.095, "formation_energy_eV_per_atom": -0.566, "structure_is_by_analogy": true}], "energy_above_that_mixture_meV_per_atom": 44}, "notes_on_the_results": {"notes": ["With a gap as narrow as this crystal's, r²SCAN+rVV10 can put the wrong valley lowest, as it does in Ge.", "Through its 8 I, In shares faces with 2 In, and edges with 4 Ta. Through its 2 O and 4 I, Ta shares edges with 4 In, and corners with 2 Ta (Ta–O–Ta 180°).", "The strongest bonds, judged by their lengths, form layers, and the shortest contact between those is I–I at 4.07 Å.", "The formation energy is relative to fcc In, bcc Ta, O₂ molecules and solid I₂.", "No moments survive from a start with parallel spins.", "The band gap is indirect, from the zone-boundary point k = (0, 0, 0.5) to a point near k = (0, 0.52, 0). The least direct gap lies at the zone-boundary point k = (0, 0, 0.5). Here k is in the reciprocal axes of the conventional cell.", "In r²SCAN+rVV10, a gap as narrow as this crystal's is often half the real one, or less."]}, "run_times": {"relaxation_and_ground_state": ["The learned potential PET-MAD, first guess at the structure, which DFT may not use (7 atoms): 13 s on 4 vCPUs (AMD EPYC).", "Our DFT code, r²SCAN+rVV10 single point, 5 runs (7 atoms): from 12 s (60 k-points, light settings) to 38 s (192 k-points) on 4 vCPUs (Intel Xeon), summing to 1.9 min.", "Our DFT code, r²SCAN+rVV10 relaxation, 2 runs (7 atoms): 11 s (200 k-points, 6 steps) and 33 s (96 k-points, 9 steps) on 16 vCPUs.", "Our DFT code, r²SCAN+rVV10 single point with band energies (7 atoms, 108 k-points, bands at 180 k-points): 6 s on 16 vCPUs (AMD EPYC).", "Our DFT code, r²SCAN+rVV10 single point with band energies (7 atoms, 108 k-points, bands at 33 k-points): 33 s on 4 vCPUs (Intel Xeon).", "Our DFT code, r²SCAN+rVV10+SOC single point with band energies (7 atoms, 60 k-points, bands at 12 k-points): 13 s on 16 vCPUs (Intel Xeon).", "Together these used 27 vCPU-minutes."]}}